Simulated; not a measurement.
{"formula": "Sr2TmNbO6", "space_group": "Imm2", "property": "electric field gradients and quadrupole couplings", "method": {"name": "r²SCAN", "program": "our DFT code", "known_error": "In our tests on 74 crystals, 83 quadrupole couplings of various elements lay typically 10% from the measured ones, and within 25% four times in five, though small ones can be far off."}, "notes": ["The gradients are for atoms at rest. Vzz is the tensor's principal value of largest size. A coupling is the size of eQVzz/h, for the isotope's tabulated quadrupole moment Q (Stone, IAEA, INDC(NDS)-0833, 2021). A site's number counts its element's sites in the structure's order.", "Any hyperfine field from the 4f moments of Tm is left out.", "The remaining notes are on the crystal's structure and ground state.", "Tm is calculated as trivalent, with its 4f electrons held in the core, so their moment and levels are left out. Its PAW file is pslibrary's, regenerated with an added f projector that was set by agreement with VASP.", "Tm's empty 4f level may really lie below the conduction band, and narrow the gap.", "The gap in r²SCAN is usually too narrow, unless a real 4f level lies inside it."], "caution": "Some of these results are doubtful; see the notes after them.", "values": {"sites": {"Sr": {"Vzz_1e21_V_per_m2": -1.04, "asymmetry": 0.04, "isotope": "87Sr", "quadrupole_coupling_size_MHz": 7.64, "highest_NQR_line_MHz": 1.27}, "Tm": {"Vzz_1e21_V_per_m2": null}, "Nb": {"Vzz_1e21_V_per_m2": 0.37, "asymmetry": 0.19, "Vzz_axis": "along c", "isotope": "93Nb", "quadrupole_coupling_size_MHz": 2.86, "highest_NQR_line_MHz": 0.475}, "O1": {"Vzz_1e21_V_per_m2": -2.07, "asymmetry": 0.02, "isotope": "17O", "quadrupole_coupling_size_MHz": 1.28, "highest_NQR_line_MHz": 0.384}, "O2": {"Vzz_1e21_V_per_m2": -1.53, "asymmetry": 0.16, "isotope": "17O", "quadrupole_coupling_size_MHz": 0.947, "highest_NQR_line_MHz": 0.283}, "O3": {"Vzz_1e21_V_per_m2": -1.76, "asymmetry": 0.23, "isotope": "17O", "quadrupole_coupling_size_MHz": 1.09, "highest_NQR_line_MHz": 0.323}}}, "structure": {"cell": {"a": 5.847, "b": 8.267, "c": 5.883}, "sites": [["Sr", "4d", 0, 0.2506, 0], ["Tm", "2a", 0, 0, 0.4759], ["Nb", "2b", 0, 0.5, 0.4731], ["O", "4c", 0.2538, 0, 0.1974], ["O", "4c", 0.2684, 0, 0.7201], ["O", "4d", 0, 0.2611, 0.4546]], "relaxed_in": "r²SCAN", "starting_structure": "a calculated one from the Materials Project"}, "ground_state": {"method": "r²SCAN", "program": "our DFT code", "energy_above_hull_meV_per_atom": 53, "magnetic_order_without_4f_moments": "none"}, "notes_on_the_results": {"notes": ["In 10²¹ V/m², Vzz comes out as −0.59 (asymmetry 0.94) at Tm. That isn't given as a value, since the 4f electrons are frozen as a round shell, which leaves out their own gradient.", "By Löwdin's projections, Nb's d orbitals hold 3.06 electrons, and dxy + dx²−y² − (dxz + dyz)/2 − dz² is 0.00, with z along the axis of Vzz. These counts move charge from anions to cations, so they compare only between sites with like neighbours, and to about 0.03 electron. A positive imbalance makes Vzz more positive, but uneven p orbitals, which aren't counted, often outweigh it.", "Where the asymmetry is near 1, Vzz's sign and axis say little.", "The remaining notes are on the crystal's structure and ground state.", "The crystal's relaxation began in space group Pnn2 with 20 atoms in the primitive cell, and ended within 0.03 Å of the higher symmetry of space group Imm2.", "The crystal lies 53 meV per atom above another structure of this formula, one built by analogy with a form of Sr₂LuNbO₆, in space group P2_1/c."]}, "run_times": {"this_property": ["Our DFT code, r²SCAN single point with electric field gradients (10 atoms, 300 k-points): 18 s on 4 vCPUs (AMD EPYC).", "Our DFT code, r²SCAN single point (10 atoms, 300 k-points): 21 s on 4 vCPUs (AMD EPYC).", "Together these used 2.6 vCPU-minutes."]}}